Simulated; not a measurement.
{"material": "amorphous Si₆₁Al₂₇B₁₂ oxide", "nominal_atomic_percent": {"Al": 9.63, "B": 4.28, "O": 64.35, "Si": 21.75}, "how_its_cells_were_made": "The learned potential PET-MAD-S 1.6 cooled 6 melts of about 101 atoms (starting temperature 4400 to 4500 K) at 120 K/ps, with its pressure corrected to DFT's, to 45% of their starting temperature, and then to 300 K in a few ps. VASP, in r²SCAN+rVV10 without spin, then relaxed each glass's atoms and volume at 0 K. Springs kept the hot anions from pairing. So fast a quench leaves more disorder than a real glass has, and the composition may really crystallise or unmix.", "cell": "Number 2 of 6. One cell's values scatter about the glass's.", "atoms_in_the_cell": {"Al": 9, "B": 5, "O": 65, "Si": 22}, "structure": {"method": "A learned potential's quench, last relaxed in r²SCAN+rVV10 by our DFT code.", "cubic_cell_side_angstrom": 11.121, "positions_angstrom": {"Al": [[2.88, 2.76, 7.01], [4.61, 4.94, 6.71], [8.82, 1.02, 5.68], [0.88, 0.22, 6.28], [4.35, 8.53, 3.54], [0.36, 2.63, 5.05], [4.55, 7.33, 9.16], [6.96, 10.11, 5.7], [3.41, 10.46, 5.8]], "B": [[5.59, 10.4, 2.02], [3.68, 4.81, 8.98], [6.62, 4.95, 4.82], [8.09, 6.25, 3.39], [9.33, 8.3, 9.16]], "O": [[11.1, 5.68, 8.04], [2.86, 6.61, 0.77], [1.55, 1.94, 6.25], [7.03, 3.49, 8.48], [2.78, 8.9, 3.06], [6.61, 8.41, 5.57], [9.32, 9.46, 9.87], [3.34, 4.57, 10.25], [4.7, 6.43, 5.88], [10.43, 6.53, 5.67], [6.4, 4.47, 6.17], [7.25, 6.09, 2.32], [6.85, 0.94, 8.8], [10.53, 1.13, 5.33], [3.55, 2.51, 3.18], [0.98, 2.82, 3.45], [9.18, 7.07, 3.38], [2.24, 0.45, 9.92], [0.59, 2.42, 10.12], [7.56, 0.29, 4.49], [2.88, 7.65, 9.5], [7.58, 8.75, 0.64], [8.16, 2.5, 6.24], [5.28, 9.87, 0.8], [5.82, 10.64, 6.92], [10.99, 10.28, 7.18], [2.38, 4.2, 1.59], [2.54, 10.81, 7.32], [5.48, 7.55, 10.58], [4.76, 5.59, 8.56], [6.67, 9.63, 9.53], [9.18, 2.25, 9.25], [8.51, 0.11, 0.62], [3.66, 1.86, 8.21], [0.76, 10.35, 2.56], [9.74, 2.5, 0.68], [5.67, 4.78, 3.89], [7.28, 2.33, 11.01], [4.87, 7.04, 2.97], [1.45, 8.82, 0.38], [9.24, 8.36, 7.79], [8.82, 4.93, 7.14], [5.07, 8.2, 7.78], [8.05, 1.99, 2.53], [4.01, 3.37, 5.73], [9.54, 8.94, 5.27], [4.91, 4.99, 1.32], [10.07, 9.15, 1.22], [9.45, 7.06, 9.72], [0.74, 6.49, 10.44], [1.73, 10.34, 5.01], [7.82, 5.56, 4.59], [4.5, 10.71, 9.15], [2.0, 1.7, 1.18], [4.11, 8.89, 5.37], [5.5, 9.77, 3.21], [10.1, 4.56, 10.19], [8.46, 10.67, 6.65], [0.46, 8.12, 3.96], [6.04, 0.58, 2.1], [0.2, 0.06, 0.2], [5.95, 2.25, 4.19], [4.02, 0.8, 5.15], [3.08, 4.37, 7.78], [10.97, 4.02, 5.9]], "Si": [[8.37, 1.69, 0.95], [1.42, 9.4, 3.67], [10.17, 7.62, 4.54], [3.21, 0.4, 8.66], [0.4, 9.83, 1.07], [3.4, 5.09, 0.72], [6.85, 1.25, 3.32], [5.66, 5.75, 2.54], [10.63, 5.95, 9.57], [7.54, 2.23, 9.41], [1.99, 7.45, 10.81], [1.28, 1.2, 10.95], [9.65, 9.53, 6.78], [7.7, 3.8, 7.03], [6.19, 8.93, 10.94], [5.2, 7.93, 6.23], [10.2, 2.97, 10.32], [2.17, 2.79, 2.38], [4.36, 2.23, 4.53], [5.99, 10.72, 8.54], [8.86, 9.67, 0.31], [10.34, 5.27, 6.66]]}}, "density": {"method": "The volume that VASP's r²SCAN+rVV10 gave after the learned potential's quench.", "known_error": "It was 4% from the measured density (root mean square) in 45 oxide glasses and dense films.", "g_per_cm3": 2.36}, "thermal_conductivity": {"method": "Calculated by the harmonic theory of Allen and Feldman, in r²SCAN+rVV10 without spin, by our plane-wave PAW DFT code. That relaxed the cell's atoms again at its volume, to 0.003 eV/Å, and found its force constants by perturbation theory, at 500 eV and Γ. They were interpolated to 4×4×4 wavevectors, with the long-ranged forces of the Born charges. A mode's diffusivity sums its couplings to the others by the heat flux, and we gave that sum's delta function a Gaussian's standard deviation of 1.5 meV, which is four spacings of the lower half of the modes. The modes have Bose–Einstein statistics, and the structure is frozen at every temperature. Anharmonicity, the long free paths of sound waves, any electrons' heat and a film's interfaces are left out.", "known_error": "It usually reads low, and it failed its check on films. For about 55 bulk oxide glasses at room temperature, it gave a median 0.8 of the measured value, and 0.65 to 1.1 for eight in ten. About a quarter of those were measured as diffusivities, which we multiplied by our own heat capacities. For 19 oxide and nitride films the median was 0.8 too, but that range was 0.5 to 1.6, and it predicted the changes between one laboratory's films no better than assuming none. In–Zn and In–Ga–Zn oxides read 0.45 to 0.75, and no oxide of Hf or Zr could be checked. Other temperatures are nearly unchecked, and the cold values can be much lower still, as Si₃N₄'s was at 100 K.", "at_300_k_w_per_m_k": 0.937, "along_x_y_and_z_at_300_k_w_per_m_k": [0.872, 0.928, 1.01], "by_temperature_w_per_m_k": {"100 K": 0.453, "150 K": 0.639, "200 K": 0.771, "250 K": 0.866, "300 K": 0.937, "400 K": 1.03, "500 K": 1.09, "600 K": 1.13}}, "dielectric_response": {"method": "Perturbation theory in r²SCAN+rVV10 by our DFT code, on a shifted 2×2×2 mesh, with the ions' part from the harmonic modes at Γ. One soft mode can dominate that part in a cell.", "known_error": "These weren't themselves checked against measurements. In 356 oxide cells both constants were a median 2% above those of a method in VASP, whose static constant erred by about 25% against measured oxides. That one was 1.6 to 1.8 times too high for five of nine films with much La or Zr, and only 0.4 to 0.6 of the four highest measured constants, those of Nb₂O₅, SrTa₂O₆, LaLuO₃ and a bismuth borate.", "electronic_dielectric_constant": 2.27, "static_dielectric_constant": 4.51, "mean_born_charges_e": {"Al": 2.69, "B": 2.14, "O": -1.63, "Si": 3.22}}, "run_times": ["r²SCAN+rVV10 relaxation, perturbation theory with a field and Allen–Feldman sums in our DFT code (101 atoms): 431 s on 16 vCPUs (AMD EPYC)."]}